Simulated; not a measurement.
{"formula": "CaPd4Cu2", "space_group": "I4/mmm", "property": "plasma frequency and Fermi velocity", "method": {"name": "r²SCAN", "program": "The DFT code and BoltzTraP2 26.3.1", "known_error": "In our tests on 28 metals, its plasma frequencies missed the measured ones by 13% in the median and were mostly too high, most of all in the magnets Fe and FeSn, at 1.7 and 2.6 times the measured."}, "notes": ["BoltzTraP2 interpolated the bands from 434 irreducible k-points. The sums over the Fermi surface are at 300 K, without spin–orbit coupling. The plasma frequency is Drude's, unscreened. All electrons are taken to have one mean free path λ, which isn't calculated. Correlations that make electrons heavier are left out."], "structure": {"cell": {"a": 6.593, "c": 5.094}, "sites": [["Ca", "2a", 0, 0, 0], ["Pd", "8h", 0.2977, 0.2977, 0], ["Cu", "4d", 0, 0.5, 0.25]], "relaxed_in": "r²SCAN", "starting_structure": "a calculated one from the Alexandria database"}, "values": {"plasma_frequency_eV": 4.01, "rms_fermi_velocity_1e5_m_per_s": 5.56, "resistivity_times_mean_free_path_1e-16_ohm_m2": 17.7, "lowest_plasma_frequency_eV": 3.61, "highest_plasma_frequency_eV": 4.71, "resistivity_times_mean_free_path_along_best_axis_1e-16_ohm_m2": 12.8, "resistivity_times_mean_free_path_along_worst_axis_1e-16_ohm_m2": 21.8}, "ground_state": {"method": "r²SCAN", "program": "dft", "energy_above_hull_meV_per_atom": 77, "magnetic_order": "none"}, "notes_on_the_results": {"notes": ["The plasma frequency is 3.61 eV in the ab plane and 4.71 along c, with a root mean square of 4.01. On their own k-mesh, these sums have 0.32 states per eV and atom at the Fermi level.", "The resistivity times λ is 21.8 × 10⁻¹⁶ Ω m² in the ab plane and 12.8 along c, with a harmonic mean of 17.7."]}, "run_times": {"this_property": ["r²SCAN single point with band energies, 2 runs (7 atoms, 8×8×8 k-mesh): 12 s (bands at 75 k-points) and 19 s (bands at 196 k-points) on 4 vCPUs (AMD EPYC).", "r²SCAN single point with band energies, 3 runs (7 atoms, 8×8×8 k-mesh): from 9 s (bands at 434 k-points) to 13 s (bands at 320 k-points) on 16 vCPUs (AMD EPYC), summing to 33 s.", "BoltzTraP2, band interpolation and Boltzmann transport, 3 runs (7 atoms): from 9 s (6 bands, 434 irreducible k-points) to 14 s (5 bands, 75 irreducible k-points) on 4 vCPUs (Intel Xeon), summing to 34 s.", "Together these used 13 vCPU-minutes."]}}